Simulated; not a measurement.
{"formula": "CaMg3", "space_group": "Cmcm", "property": "relaxed structure and formation energy", "method": {"name": "r²SCAN", "program": "dft", "known_error": "On alloys and other crystals with few anions or none in our tests, it missed measured formation enthalpies by 0.05 eV per atom and volumes by 1.5% on average. Its competing phases and elements may have used any of our builds. Put on one zero, their energies agreed within 0.13 meV per atom in nine of ten, but about one magnetic run in fifty ended in another state."}, "notes": ["The hull is built from a list of measured and predicted phases of these elements, in the same method. Most of those were relaxed by a learned potential and then loosely by DFT, which in a few left the potential's cell as it was.", "The states at the Fermi level are averaged over about 0.1 eV.", "A label such as Mg1 counts that element's sites, in the structure's order.", "The crystal's structure is within 0.1 Å of space group P6_3/mmc.", "The formation energy is relative to fcc Ca and hcp Mg."], "values": {"formation_energy_eV_per_atom": -0.046, "energy_above_hull_meV_per_atom": 53, "cohesive_energy_eV_per_atom": 1.85, "band_gap_eV": 0.0, "states_at_fermi_level_per_eV_per_atom": 0.52, "unenhanced_sommerfeld_coefficient_mJ_per_K2_per_mol_of_atoms": 1.22, "density_g_per_cm3": 1.75, "volume_Å3_per_atom": 26.85, "magnetic_order": "none", "dimensions_of_bonding": 3, "is_polar": false, "nearest_neighbours_Å": {"Mg–Mg": 3.24, "Ca–Mg": 3.36}, "neighbours": {"Ca": "12 Mg at 3.36 to 3.43 Å [anticuboctahedron]", "Mg1": "8 Mg (6 at 3.25 and 2 at 3.60 Å) and 4 Ca (2 at 3.36 and 2 at 3.41 Å) [anticuboctahedron]", "Mg2": "8 Mg at 3.24 to 3.60 Å and 4 Ca (2 at 3.37, 1 at 3.42 and 1 at 3.43 Å) [anticuboctahedron]"}, "lowest_mixture_of_other_formulas": [{"formula": "CaMg2", "space_group": "P6_3/mmc", "share_of_atoms": 0.75, "formation_energy_eV_per_atom": -0.131, "structure_is_from": "the Materials Project"}, {"formula": "Mg", "share_of_atoms": 0.25}], "energy_above_that_mixture_meV_per_atom": 53}, "structure": {"cell": {"a": 6.82, "b": 11.881, "c": 5.302}, "sites": [["Ca", "4c", 0, 0.1677, 0.25], ["Mg", "4c", 0, 0.6579, 0.25], ["Mg", "8g", 0.238, 0.4214, 0.25]], "relaxed_in": "r²SCAN", "before_relaxation": {"source": "a calculated one from the Alexandria database", "space_group": "Cmcm", "cell": {"a": 7.192, "b": 11.355, "c": 5.296}, "sites": [["Ca", "4c", 0, 0.1452, 0.25], ["Mg", "4c", 0, 0.6654, 0.25], ["Mg", "8g", 0.2199, 0.4099, 0.25]]}}, "notes_on_the_results": {"notes": ["DFT reaches this structure both by itself and after a learned potential has taken the relaxation's first steps. No distortion of lower symmetry was looked for, except any that an order of spins or orbitals brings, so the crystal may be unstable against one.", "Another structure of this formula, one from the Materials Project in space group Fm-3m, lies 8 meV per atom below the crystal. That structure has a formation energy of −0.054 eV per atom and 26.1 Å³ per atom, and is listed with 4 atoms in its primitive cell. On its own mesh of k-points, that structure's gap is zero in r²SCAN.", "No lower state came from starting with parallel or opposed spins."]}, "run_times": {"relaxation_and_ground_state": ["The learned potential PET-MAD, first guess at the structure, which DFT may not use (8 atoms): 10 s on 4 vCPUs (Intel Xeon).", "r²SCAN single point, 9 runs (8 atoms): from 11 s to 31 s (both of those: 175 k-points, spin-polarised, light settings) on 4 vCPUs, summing to 2.5 min.", "r²SCAN single point, 4 runs (16 atoms, spin-polarised, light settings): from 13 s (96 k-points) to 22 s (126 k-points) on 16 vCPUs (Intel Xeon), summing to 66 s.", "r²SCAN relaxation, 5 runs (8 atoms): from 11 s to 23 s (both of those: 192 k-points, 6 steps) on 16 vCPUs (Intel Xeon), summing to 96 s.", "r²SCAN relaxation (8 atoms, 72 k-points, 3 steps): 19 s on 4 vCPUs (Intel Xeon).", "r²SCAN single point with band energies (8 atoms, 252 k-points, bands at 176 k-points): 16 s on 16 vCPUs (Intel Xeon).", "Together these used 59 vCPU-minutes."]}}